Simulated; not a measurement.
{"film": "amorphous ZrSiO₄", "guest": "Zn", "charge": "+2", "method": "Plane-wave PAW DFT in our DFT code, at Γ, in fixed periodic cells with one added atom of the guest. Many starts were proposed by a learned potential, and r²SCAN found every structure here, with a cutoff of 330 eV, coarse grids and a held total spin. Energies are single points at those structures, with a free spin and the program's search for lower electronic states, in r²SCAN, r²SCAN+rVV10 and PBEsol at 570 eV, and in HSE06 and DD-PBE0 at 510 eV. (The cutoffs are smooth, and the program's warnings quote their upper ends, 10% higher.) Another method may prefer another site, spin or path than r²SCAN's. DD-PBE0 is PBE0 with 1/ε∞ of exact exchange, here 0.3. A full shell with a wide gap was tested for a magnetic state only in r²SCAN. There is no spin–orbit coupling, and no thermal or zero-point term. A cell's highest filled and lowest empty Kohn–Sham levels are given where they lie at the guest, shifted for its images, which can put them outside the gap.", "cells": "The film is modelled by 6 periodic cells, with no surface, which were chosen from 8 for a low energy, a wide gap and few dangling bonds. First the learned potential PET-MAD-S 1.6 quenched them from the melt at a median rate of about 70 K/ps, with springs to keep hot anions from pairing. r²SCAN, in an earlier build of our DFT code, then aged each by keeping whichever of over 100 local disturbances lowered it, and r²SCAN+rVV10 relaxed it to zero stress. This record uses 2 of them.", "check_against_measurements": "This film and charge haven't been checked. In the method's main check, which it missed, singly charged ions' barriers in SiO₂ and As₂Se₃ were about a quarter too low. Six looser comparisons were from 56% too low to 31% too high, and four disputed or doubtful measurements were missed by factors of 2 to 9.", "known_errors": "Cells' barriers scatter by a median 21% of their mean. A missed chain leaves a barrier too high, and a missed site too low. Searched twice as hard from another seed, 11 barriers under 2.8 eV moved by a mean of 7% (37% at worst). Higher ones are usually too high: 11 moved by a mean of 12% (39% at worst), mostly downwards. The RPA, at r²SCAN's structures, differed from 113 full shells' barriers by a mean of 4%, and VASP's r²SCAN from 14 barriers by 1%. In cells four times as large, 9 barriers at charge +1 moved by a mean of 1.4%, and 3 other saddles weren't found again. Real films have rarer and deeper traps, and other defects, than a few small cells do.", "film_alone": {"atoms_in_a_cell": {"O": 72, "Si": 18, "Zr": 18}, "density_g_per_cm3": 3.84, "r²SCAN_permittivity_at_Γ_as_a_median_of_three_cells": {"static": 10.43, "optical": 3.29}, "gap_at_Γ_eV": {"r²SCAN": 4.34, "r²SCAN+rVV10": 4.32, "PBEsol": 3.81, "HSE06": 5.51, "DD-PBE0": 6.78}}, "definitions": "A cell's barrier is the highest top on the lowest chain of hops found that takes the guest from its lowest site to a site at least 10 Å away, and counts from the lowest site. The search, in r²SCAN, pulled the guest from the low sites in many directions, ran elastic bands between some of them, converged the saddles that mattered, and relaxed to both sides of each. The other methods were run only at the first site and r²SCAN's one or two highest tops, so they can miss their own highest. It's that atom's own barrier, with no field and no other defect. The charge is the whole cell's, and the barrier has no correction for its images. The film's strain energy is that of its atoms as they stand, with the guest taken away, over the untouched film. Its lasting change compares the last site with the first, each emptied and relaxed. Two of the film's atoms count as bonded up to 0.33 Å over their covalent radii's sum, unless both are Si, Ge, B or P and they share two or more N, O or C neighbours. A bond is listed as broken or made only if their distance also changes by over 0.5 Å, and a metal's contacts with metals, Si or Ge aren't listed.", "this_charge's_mean_energy_over_the_stablest_at_mid-gap_eV": {"r²SCAN": 0.0, "HSE06": 0.0}, "mean_barrier_eV": {"r²SCAN": 1.73, "r²SCAN+rVV10": 1.7, "PBEsol": 1.61, "HSE06": 1.81, "DD-PBE0": 1.87}, "methods_spread_percent_of_r²SCAN's": 15, "methods_agree_on_the_cells'_order": false, "rates": {"about": "log₁₀ of the rate a second of such a move, from each method's mean barrier, with an assumed prefactor of 10¹³ a second, no field, and the film and the charge unchanged. An error of 0.2 eV is 1.5 powers of ten at 400 °C.", "100 °C": {"r²SCAN": -10.4, "r²SCAN+rVV10": -10.0, "PBEsol": -8.7, "HSE06": -11.4, "DD-PBE0": -12.3, "r²SCAN's_slowest_and_fastest_cells": [-10.9, -9.7]}, "400 °C": {"r²SCAN": 0.0, "r²SCAN+rVV10": 0.3, "PBEsol": 0.9, "HSE06": -0.6, "DD-PBE0": -1.0, "r²SCAN's_slowest_and_fastest_cells": [-0.3, 0.4]}}, "by_cell": {"cell 1": {"search": "4 paths that a learned potential proposed, 195 pulls and 12 bands met 87 sites and 27 converged saddles, in 7,670 force calls, of which the last 3,743 gained little or nothing.", "barrier_eV": {"r²SCAN": 1.68, "r²SCAN+rVV10": 1.67, "PBEsol": 1.68, "HSE06": 1.76, "DD-PBE0": 1.81}, "r²SCAN": {"lowest_site": {"film's_bonds_changed": {"broken": {"Zr–O": 1}, "made": {"Zr–O": 3}}, "neighbours_Å": "O 1.94, O 1.98, O 2.09, O 2.12, O 2.21", "guest's_Bader_charge_e": 1.37, "cell's_moment_μB": 0, "film's_strain_energy_eV": 2.24, "atoms_within_3.6_Å_of_the_guest_xyz": "O 0.63 1.34 1.25; O -0.06 -1.86 0.69; O -0.28 -0.29 -2.05; O -1.96 0.14 0.78; O 1.79 0.80 -1.02; Si 1.20 0.28 -2.43; Si 0.71 -3.01 -0.15; Zr -1.16 1.92 2.24; O 2.06 -2.35 -0.70; Zr 2.52 1.87 0.75; Zr -1.67 -1.79 2.14; Si -3.33 -0.12 -0.16; O -2.89 -1.21 -1.30; Zr -1.50 -1.95 -2.48; O -1.13 -0.03 3.35; O -1.32 3.24 0.51"}, "highest_top": {"distance_from_the_lowest_site_Å": 3.3, "film's_bonds_changed_since_then": {"broken": {"Zr–O": 3}}, "neighbours_Å": "O 1.95, O 2.00, O 2.22, O 2.24, O 2.33, O 2.33", "guest's_Bader_charge_e": 1.35, "cell's_moment_μB": 0, "film's_strain_energy_eV": 2.52, "atoms_within_3.6_Å_of_the_guest_xyz": "O -1.50 1.25 -0.04; O 1.73 -0.94 0.32; O -0.84 -1.97 0.58; O 0.75 0.67 2.00; O 0.87 1.55 -1.50; O -1.14 -0.61 -1.93; Si -2.12 0.64 -1.45; Si 1.92 -0.46 1.90; Zr 0.96 -2.82 -0.11; Zr -0.70 2.23 2.00; Zr 0.26 0.63 -3.24; O -1.58 1.70 -2.58; O -0.16 -3.00 -1.77; O -0.04 3.47 0.47"}, "hops": [{"top_eV": 1.68, "neighbours_at_the_top_Å": "O 1.95, O 2.00, O 2.22, O 2.24, O 2.33, O 2.33", "next_site_eV": 0.87, "neighbours_there_Å": "O 1.91, O 1.99, O 2.05", "guest_moves_Å": 6.1, "film's_largest_move_Å": 0.7, "lesser_sites_passed": 4}, {"top_eV": 1.26, "neighbours_at_the_top_Å": "O 2.01, O 2.08, O 2.12, O 2.17", "next_site_eV": 0.86, "neighbours_there_Å": "O 2.00, O 2.07, O 2.15, O 2.19", "guest_moves_Å": 1.1, "film's_largest_move_Å": 1.1, "lesser_sites_passed": 2}, {"top_eV": 1.57, "neighbours_at_the_top_Å": "O 1.94, O 1.96", "next_site_eV": 1.24, "neighbours_there_Å": "O 1.97, O 2.02, O 2.10, O 2.32", "guest_moves_Å": 4.0, "film's_largest_move_Å": 0.9, "lesser_sites_passed": 2}, {"top_eV": 1.4, "neighbours_at_the_top_Å": "O 1.97, O 2.03, O 2.21", "next_site_eV": 1.23, "neighbours_there_Å": "O 1.99, O 2.01, O 2.08, O 2.39", "guest_moves_Å": 1.0, "film's_largest_move_Å": 0.8, "lesser_sites_passed": 1}], "film's_bonds_changed_at_the_end": {"broken": {"Zr–O": 6}, "made": {"Zr–O": 3}}, "lasting_change_in_the_film_eV": 0.15}}, "cell 2": {"search": "302 pulls and 9 bands met 68 sites and 21 converged saddles, in 7,757 force calls, of which the last 3,783 gained little or nothing.", "barrier_eV": {"r²SCAN": 1.77, "r²SCAN+rVV10": 1.74, "PBEsol": 1.54, "HSE06": 1.86, "DD-PBE0": 1.92}, "r²SCAN": {"lowest_site": {"film's_bonds_changed": "none", "neighbours_Å": "O 1.80, O 1.92, O 2.04", "guest's_Bader_charge_e": 1.37, "cell's_moment_μB": 0, "film's_strain_energy_eV": 2.07, "atoms_within_3.6_Å_of_the_guest_xyz": "O -0.54 0.28 1.69; O 1.03 -0.33 -1.59; O 0.79 1.86 -0.26; O 2.32 0.01 1.03; O -1.27 -1.45 -1.82; Si -0.20 -0.52 -2.62; Zr 2.65 0.92 -0.91; Zr 0.99 0.55 3.03; Si 0.79 3.06 0.78; O -0.88 0.81 -3.16"}, "highest_top": {"distance_from_the_lowest_site_Å": 7.1, "film's_bonds_changed_since_then": {"broken": {"Zr–O": 2}, "made": {"Zr–O": 1}}, "neighbours_Å": "O 1.87, O 1.99, O 2.03, O 2.23", "guest's_Bader_charge_e": 1.34, "cell's_moment_μB": 0, "film's_strain_energy_eV": 2.75, "atoms_within_3.6_Å_of_the_guest_xyz": "O -1.72 -0.61 -0.40; O 1.09 0.53 1.58; O 1.46 0.50 -1.31; O 0.41 -1.85 1.17; O -1.50 1.97 -0.72; Si 0.79 -0.85 2.42; O 0.12 -2.62 -1.24; Zr -1.65 -2.44 0.28; Zr 2.46 1.61 0.40; Zr -0.05 1.71 -2.49; O 0.92 2.96 0.06; O -0.67 -0.70 3.16; O -1.53 0.68 -2.96; Zr -3.05 0.58 -1.65"}, "hops": [{"top_eV": 1.55, "neighbours_at_the_top_Å": "O 1.90, O 1.92", "next_site_eV": 0.69, "neighbours_there_Å": "O 1.87, O 1.90, O 1.97", "guest_moves_Å": 2.8, "film's_largest_move_Å": 0.5}, {"top_eV": 1.1, "neighbours_at_the_top_Å": "O 1.83, O 1.83, O 2.05", "next_site_eV": 0.7, "neighbours_there_Å": "O 1.92, O 1.94, O 1.96, O 1.97", "guest_moves_Å": 2.0, "film's_largest_move_Å": 0.6}, {"top_eV": 1.62, "neighbours_at_the_top_Å": "O 1.84, O 1.85, O 1.97", "next_site_eV": 1.06, "neighbours_there_Å": "O 1.96, O 1.98, O 2.00, O 2.02", "guest_moves_Å": 4.3, "film's_largest_move_Å": 0.6, "lesser_sites_passed": 1}, {"top_eV": 1.42, "neighbours_at_the_top_Å": "O 1.85, O 1.89, O 2.00, O 2.38", "next_site_eV": 0.77, "neighbours_there_Å": "O 1.94, O 2.00, O 2.09, O 2.13, O 2.22", "guest_moves_Å": 2.2, "film's_largest_move_Å": 0.7, "lesser_sites_passed": 2}, {"top_eV": 1.77, "neighbours_at_the_top_Å": "O 1.87, O 1.99, O 2.03, O 2.23", "next_site_eV": 0.76, "neighbours_there_Å": "O 1.83, O 1.85, O 2.01", "guest_moves_Å": 3.6, "film's_largest_move_Å": 0.6}, {"top_eV": 1.08, "neighbours_at_the_top_Å": "O 1.83, O 1.83, O 2.38", "next_site_eV": 1.01, "neighbours_there_Å": "O 1.88, O 1.89, O 2.05", "guest_moves_Å": 1.2, "film's_largest_move_Å": 0.5}], "film's_bonds_changed_at_the_end": {"broken": {"Zr–O": 3}, "made": {"Zr–O": 1}}, "lasting_change_in_the_film_eV": 0.22}}}, "run_times": ["further relaxations at one charge, in r²SCAN at the searches' cutoff, in our DFT code, 2 runs (109 atoms): 3,817 to 4,015 s each on 8 vCPUs (Intel Xeon).", "a stretch of the search for hops, in r²SCAN at the searches' cutoff, in our DFT code, 4 runs (109 atoms): 3,997 to 7,383 s each on 16 vCPUs (AMD EPYC, AMD EPYC 9755, Intel Xeon).", "searches for saddles and their ends with a learned potential, and not DFT, 2 runs (109 atoms): 422 to 518 s each on one shared H100.", "saddles from proposed paths, in r²SCAN at the searches' cutoff, in our DFT code (109 atoms): 2,594 s on 8 vCPUs (Intel Xeon).", "bands that could complete a lower chain, in r²SCAN at the searches' cutoff, in our DFT code (109 atoms): 31 s on one H100.", "single points in r²SCAN, with the search for lower states, in our DFT code, 8 runs (108 to 109 atoms): 76 to 528 s each on 8 vCPUs (AMD EPYC 9755).", "single points in r²SCAN, then r²SCAN+rVV10, then PBEsol, with the search for lower states, in our DFT code, 6 runs (109 atoms): 124 to 365 s each on 8 vCPUs (AMD EPYC 9755, Intel Xeon).", "single points in HSE06, then DD-PBE0, with the search for lower states, in our DFT code, 6 runs (109 atoms): 16 to 31 s each on one H100.", "relaxations of the film with the guest taken out, in r²SCAN at the searches' cutoff, in our DFT code, 2 runs (108 atoms): 347 to 462 s each on 4 vCPUs (AMD EPYC 9755, Intel Xeon)."]}